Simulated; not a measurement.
{"formula": "Cs3Pu4Br12", "space_group": "Immm", "property": "magnetic ground state among collinear orders", "method": {"name": "r²SCAN+rVV10", "program": "dft", "known_error": "On compounds of Ce, Yb and the actinides in our tests, it told rightly whether a magnet has a net moment or is an antiferromagnet in 29 of 41, and gave moments to 30 of 43 that have no magnetic order."}, "notes": ["The moments are spins alone, and a site's is that within a sphere whose radius is about 0.4 of its atom's shortest bond.", "The values with spin–orbit coupling rest on a further run, with no atom moved and the spins started along c. All the others leave it out. A small change in an actinide's spin doesn't show that the coupling matters little.", "The polarisation is averaged over about 0.1 eV.", "The moments on plutonium are the spins alone, without the orbital moment, which opposes the spin and is usually as large or larger. The real moments on plutonium, and their order, may be quite different, and in many such metals they vanish. With five 5f electrons plutonium's real moment is about 1 μB at most, and with six it is zero, so a larger spin here doesn't mean a larger real moment.", "Without a U, r²SCAN+rVV10 can turn an insulating oxide or halide with moments into a metal.", "r²SCAN+rVV10 can give a metal moments that are too large, or that the real one lacks, and can choose the wrong order."], "caution": "Some of these results are doubtful; see the notes after them.", "values": {"magnetic_order": "ferromagnetic", "kind_of_order_is_decided_in_this_method": true, "net_moment_μB_per_formula_unit": 23.0, "magnetisation_T": 0.35, "site_moments_μB": {"Pu": 5.36}, "spin_polarisation_at_fermi_level_percent": 100, "whole_band_gap_of_the_insulating_spin_eV": 5.28, "with_spin_orbit": {"sizes_of_spin_moments_μB": {"Pu": 5.2}, "net_spin_moment_μB_per_formula_unit": 22.44}, "without_it_on_the_same_k_points": {"sizes_of_spin_moments_μB": {"Pu": 5.36}, "net_spin_moment_μB_per_formula_unit": 23.0}, "list_of_orders_from_another_structure_or_filling": [{"order": "parallel spins", "energy_meV_per_magnetic_atom": 0}, {"order": "spins opposed in all of the Pu–Pu pairs at 5.69 Å, none at 5.72 Å and none at 5.87 Å", "energy_meV_per_magnetic_atom": 6.4}, {"order": "spins opposed in none of the Pu–Pu pairs at 5.69 Å, all at 5.72 Å and none at 5.87 Å", "energy_meV_per_magnetic_atom": 7.8}, {"order": "spins opposed in all of the Pu–Pu pairs at 5.69 Å, all at 5.72 Å and none at 5.87 Å", "energy_meV_per_magnetic_atom": 14.4}, {"order": "spins opposed in all of the Pu–Pu pairs at 5.69 Å, all at 5.72 Å and all at 5.87 Å", "energy_meV_per_magnetic_atom": 37}]}, "structure": {"cell": {"a": 11.372, "b": 11.434, "c": 11.74}, "sites": [["Cs", "2a", 0, 0, 0], ["Cs", "2b", 0, 0.5, 0.5], ["Cs", "2c", 0.5, 0.5, 0], ["Pu", "8k", 0.25, 0.25, 0.25], ["Br", "8l", 0, 0.1836, 0.2525], ["Br", "8m", 0.3079, 0, 0.2743], ["Br", "8n", 0.2631, 0.2167, 0]], "relaxed_in": "r²SCAN+rVV10", "starting_structure": "a calculated one from the Alexandria database"}, "ground_state": {"method": "r²SCAN+rVV10", "program": "dft", "energy_above_hull_meV_per_atom": 26}, "notes_on_the_results": {"notes": ["By their coarse meshes of k-points, the list's energies can be several meV off.", "The runs in the list of orders had another structure, spin state or filling of the orbitals than the ground state, so their energies don't measure the coupling of its spins.", "The crystal's relaxation moved far from the starting structure.", "The crystal's relaxation began in space group Im-3 with 19 atoms in the primitive cell, and didn't keep that symmetry.", "A partly filled 5f shell has several states in r²SCAN, and a calculation can end in one that is up to 0.1 eV per atom above the lowest, with another gap and another ranking of the magnetic orders. In our tests, r²SCAN's volumes for metals with moments on plutonium ran from 6% too small to 10% too large. An order of the 5f electrons can distort a crystal far more here than it really does: in our tests it strained a cubic one by 3.5%. In our tests, r²SCAN put plutonium's dihalides, Pu₂Cl₅ and Pu₂Br₅ 50 to 150 meV per atom below mixtures of the metal and the trihalide. That is doubtful, since a study of the phase diagram of Pu and PuCl₃ found no lower chloride (Los Alamos report LADC-5728).", "The pairs that Br bridges at over 140° are Pu–Br–Pu at 5.69 to 5.87 Å (150 to 164°).", "This is the lowest state found from 16 collinear starts. The list's distances and energies, per Pu, are from rougher runs with fewer k-points, on one structure close to the final one. With the two compared states relaxed and with the full k-points, the best other state lies 6.3 meV per Pu higher. The list leaves out further states, from +15.9 up.", "The starting structure's symmetry leaves electrons in a partly filled degenerate level, so strains that split it were tried too, and led to this state.", "Parallel spins gain 39 meV per Pu on leaving the crystal's symmetry, under which the electrons share a degenerate level's orbitals equally. That comes from filling some of those orbitals rather than others, together with the distortion, and mostly from the filling if the atoms hardly move.", "Spin–orbit coupling, which the search of orders leaves out, splits an f shell's levels by itself, so the real crystal may gain nothing by distorting.", "It is a half-metal, with its gap in the minority spin. DFT can miss strong correlation in the 5f bands of plutonium, so the real states at the Fermi level may be quite different.", "Spin–orbit coupling takes the ground state's density of states at the Fermi level from 0.61 to 0.76 per eV per atom."]}}